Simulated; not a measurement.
{"formula": "Sr(VO)2(AsO4)2", "space_group": "P2_12_12_1", "property": "surface energy and band edges", "of": {"face": "(0 0 1)", "termination": "half a plane of O, with As (out of OAs) at 0.88 Å, Sr at 1.04 Å, O (out of OAs) at 1.61 Å, O at 1.94 Å, half a plane of O at 2.58 Å and 2 O at 3.09 Å beneath it as cut"}, "method": {"name": "r²SCAN+U (U = 1 eV on V) on a slab", "program": "dft"}, "notes": ["The cut isn't flat, but goes round some atoms.", "The cut breaks 9.7 Sr–O (2.50 to 2.89 Å), 3.2 As–O (1.70 Å) and 3.2 V–O (2.08 Å) bonds per nm², for the two new faces together.", "In the slab, the orbitals that have a U started from the crystal's own filling. The free atoms were slightly shaken. The outer ions' other fillings weren't searched, and one may lie lower.", "The slab is bare and stoichiometric. A learned potential (PET-OMat) chose its cut and starting positions, from which r²SCAN+U relaxed it.", "The remaining notes are on the crystal's structure and ground state.", "r²SCAN+U can choose the wrong magnetic order, or give one to a crystal that really has none.", "A U can give moments to a compound with one d electron that really has none, as it does the metal SrVO₃, and VO₂, whose ions really pair."], "caution": "Some of these results are doubtful; see the notes after them.", "structure": {"cell": {"a": 4.909, "b": 12.552, "c": 12.735}, "sites": [["Sr", "4a", 0.2424, 0.0056, 0.2674], ["V", "4a", 0.004, 0.8473, 0.0066], ["V", "4a", 0.2241, 0.2427, 0.0971], ["As", "4a", 0.0447, 0.4675, 0.9983], ["As", "4a", 0.2371, 0.2619, 0.7193], ["O", "4a", 0.0197, 0.1868, 0.223], ["O", "4a", 0.0216, 0.2018, 0.8029], ["O", "4a", 0.0186, 0.7132, 0.4892], ["O", "4a", 0.095, 0.3943, 0.1096], ["O", "4a", 0.0912, 0.8988, 0.6042], ["O", "4a", 0.1032, 0.3653, 0.6506], ["O", "4a", 0.1712, 0.8463, 0.1465], ["O", "4a", 0.1701, 0.4802, 0.4475], ["O", "4a", 0.1777, 0.0583, 0.4554], ["O", "4a", 0.2405, 0.7311, 0.968]], "relaxed_in": "r²SCAN+U (U = 1 eV on V)", "starting_structure": "a calculated one from the Materials Project", "slab": {"atoms": 60, "thickness_A": 12.7, "surface_cell": {"a": 4.91, "b": 12.55, "gamma": 90.0}}}, "values": {"surface_energy_J_per_m2": null, "ionisation_energy_eV": null, "electron_affinity_eV": null}, "ground_state": {"method": "r²SCAN+U", "program": "dft", "energy_above_hull_meV_per_atom": 0, "magnetic_order": "antiferromagnetic", "kind_of_order_is_decided_in_this_method": false}, "notes_on_the_results": {"notes": ["Those differ slightly, which adds to the error of any difference between the runs, and can by itself fail a check.", "The slab, or the cell that it's set against, may not have kept the crystal's state of spins and orbitals. So its figures are unreliable, and none is given as a value.", "The remaining notes are on the crystal's structure and ground state.", "The magnetic order is undecided, since the lowest states are too close to rank with confidence.", "The gap depends on the order: in r²SCAN+U and on the same k-points, another state, with a net moment of 2.0 μB per formula unit, has a gap that is 0.07 eV narrower."], "on_the_method": {"known_error": "None applies, since it gives no value."}}, "run_times": {"this_property": ["The learned potential PET-OMat, first guess at the structure, which DFT may not use (60 atoms): 18 s on 4 vCPUs (AMD EPYC).", "The learned potential PET-OMat, screening and relaxations of candidate slabs, 6 runs: from 7 s (at most 96 atoms) to 18 min (at most 200 atoms, 10 faces) on 16 vCPUs, summing to 31 min.", "r²SCAN+U single point, 15 runs (spin-polarised): from 37 s (60 atoms, 10 k-points, cell with vacuum) to 77 min (180 atoms, 10 k-points, cell with vacuum) on 16 vCPUs, summing to 2.7 h.", "r²SCAN+U single point, 4 runs (spin-polarised, cell with vacuum): from 28 min (120 atoms, 60 k-points) to 86 min (180 atoms, 48 k-points) on 32 vCPUs (Intel Xeon), summing to 3.7 h.", "r²SCAN+U relaxation in a fixed cell, 7 runs (spin-polarised): from 60 s (60 atoms, 20 k-points, 6 steps) to 6.3 min (120 atoms, 4 k-points, cell with vacuum, 11 steps) on 16 vCPUs, summing to 25 min.", "r²SCAN+U relaxation in a fixed cell (180 atoms, 10 k-points, spin-polarised, cell with vacuum, 10 steps): 29 min on 32 vCPUs (Intel Xeon).", "r²SCAN+U single point (180 atoms, 10 k-points, spin-polarised, cell with vacuum): 48 min on 32 vCPUs (Intel Xeon).", "r²SCAN+U single point with band energies, 2 runs (12 k-points, spin-polarised): 19 s (60 atoms, bands at 1 k-point) and 13 min (180 atoms, bands at 22 k-points, cell with vacuum) on 16 vCPUs (AMD EPYC).", "HSE06 single point with band energies (60 atoms, 8 k-points, bands at 1 k-point, spin-polarised): 2.5 min on 32 vCPUs (Intel Xeon).", "HSE06 single point (120 atoms, 4 k-points, spin-polarised, cell with vacuum): 3.6 h on 32 vCPUs (Intel Xeon).", "Together these used 340 vCPU-hours.", "These runs were for 6 cuts of its faces together."]}}